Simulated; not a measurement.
{"formula": "AgGaTe2", "space_group": "I-42d", "property": "vacancy", "of": {"defect": "Ga vacancy", "charge": 0}, "method": {"name": "r²SCAN+rVV10 supercell, relaxed in a fixed cell", "program": "dft", "known_error": "In 25 pure metals the vacancy's energy was 0.3 eV from the measured one on average and up to 1.1 eV off, and five vacancies other than O's in compounds with a gap were 0.2 to 1.1 eV too low; no alloy or metallic compound was checked, and of magnetic compounds only two oxides, whose O vacancies were 0.3 and 0.9 eV too high."}, "notes": ["It is in a supercell of 64 atoms that repeats every 12.7 Å.", "In the compound the chemical potential of Ga is at most its element's, and wherever it is lower, the vacancy costs less by as much.", "This functional tends to spread holes that may really be localised, with a distortion and a deep level, and no starting structure was made to localise a single one.", "Only the neutral defect was calculated, though in a crystal with a gap a charged one may cost less.", "The values leave out spin–orbit coupling.", "The remaining notes are on the crystal's structure and ground state.", "r²SCAN+rVV10 puts Cu's and Ag's filled d levels too high, so such a compound's gap is typically 0.6 to 1.1 eV too narrow, and can close.", "With spin–orbit coupling a gap in r²SCAN+rVV10 is usually too narrow, so it needn't be nearer the real one than the gap without."], "caution": "Some of these results are doubtful; see the notes after them.", "values": {"formation_energy_with_its_atom_put_in_its_element_eV": 2.36, "the_same_with_no_atom_moved_eV": 3.02, "element_as": "α-Ga (space group Cmce)", "change_of_net_moment_muB": null}, "structure": {"cell": {"a": 6.327, "c": 12.049}, "sites": [["Ag", "4a", 0, 0, 0], ["Ga", "4b", 0, 0, 0.5], ["Te", "8d", 0.2685, 0.25, 0.125]], "relaxed_in": "r²SCAN+rVV10", "starting_structure": "a measured one from the Crystallography Open Database"}, "ground_state": {"method": "r²SCAN+rVV10", "program": "dft", "energy_above_hull_meV_per_atom": 0, "magnetic_order": "none"}, "notes_on_the_results": {"notes": ["Relaxing moves the nearest atoms: 4 Te by 0.29 Å inwards.", "It has no moment in this cell, where both spins share an odd number of electrons equally, though a lone vacancy would have at least one unpaired. The crystal's gap in r²SCAN+rVV10 is 0.78 eV, and the vacancy leaves 3.0 holes in the valence band or near it. Electrons or holes crowd the band of so small a cell, and an estimate of that, 0.24 eV, has been taken off the energy. Even so, the vacancy's energy can lie 0.5 eV from a lone one's.", "A learned potential (PET-OMat) gave DFT its first guess, and found no other low minimum by pushing the atoms around this vacancy. From the undistorted crystal, DFT reached the same energy. Two further starting structures for DFT had a new bond between two of the vacancy's anions. Those gave no clearly lower form.", "The remaining notes are on the crystal's structure and ground state.", "Learned potentials relaxed some other structures of this formula and put them higher, and DFT didn't calculate them, so one may still be lower."]}, "run_times": {"this_property": ["The learned potential PET-OMat, relaxations of a supercell with a vacancy (63 atoms, 1 defect position): 55 s on 16 vCPUs (AMD EPYC).", "r²SCAN+rVV10 relaxation in a fixed cell, 5 runs (9 k-points): from 59 s (63 atoms, 5 steps) to 3.8 min (63 atoms, 10 steps) on 16 vCPUs (AMD EPYC), summing to 10 min.", "r²SCAN+rVV10 single point, 10 runs (63 atoms): from 35 s (9 k-points) to 2.7 min (9 k-points, spin-polarised) on 16 vCPUs, summing to 18 min.", "r²SCAN+rVV10 single point (8 atoms, 72 k-points): 6 s on 4 vCPUs (AMD EPYC 9R45).", "Together these used 7.6 vCPU-hours.", "Its runs, timed or not, include those on the perfect crystal, but not any shared ones behind its element's energy."]}}